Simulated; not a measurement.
{"series": "Hf0.5Zr0.5O2 with n Ca on cation sites and n anion vacancies, in a cell of 32 formula units, as a (111) film at -2% strain", "what_changes": "the number n", "about": "These values are gathered from the members' own records, and the series may have further members that aren't given here. A pair of members is compared in the methods that have both. The methods disagree on it if two put it in opposite orders, each by more than any stated margin, and it's otherwise too close to tell if one is within that margin. Signs are counted likewise. A percentage is null where the mean size is within the margin. Agreement between methods doesn't show that they're right.", "quantities": [{"quantity": "the tetragonal (P4₂/nmc) phase's energy over that of the polar phase in the film's named orientation, in meV per formula unit"}, {"quantity": "the best-oriented polar phase's energy over that of the polar phase in the film's named orientation, in meV per formula unit"}, {"quantity": "the polar phase's gap, in eV", "methods_and_checks": ["DFT, from structures that the learned potential PET-MAD proposed. Each semilocal functional has its own relaxations, and any other method is a single point on those of r²SCAN+rVV10. A film is a bulk cell, strained from its own composition's stress-free polar phase. The gap counts a defect's level. The nearest checks against measurements follow. The HSE06 gap, against a film of Hf0.5Zr0.5O2: 6% too high on 1 value (mark 10%). This met our marks."], "agreement": {"margin": 0.03, "all methods": {"on_each_pair's_order": {"agree": 2, "disagree": 0, "too_close_to_tell": 1}}, "r²SCAN against r²SCAN+rVV10": {"on_each_pair's_order": {"agree": 2, "disagree": 0, "too_close_to_tell": 1}, "mean_difference": 0.0433, "mean_absolute_difference_as_percent_of_the_mean_size": 1.3}, "PBEsol against r²SCAN+rVV10": {"on_each_pair's_order": {"agree": 3, "disagree": 0}, "mean_difference": -0.463, "mean_absolute_difference_as_percent_of_the_mean_size": 11.0}, "LDA against r²SCAN+rVV10": {"on_each_pair's_order": {"agree": 3, "disagree": 0}, "mean_difference": -0.473, "mean_absolute_difference_as_percent_of_the_mean_size": 11.3}, "HSE06 against r²SCAN+rVV10": {"on_each_pair's_order": {"agree": 3, "disagree": 0}, "mean_difference": 1.15, "mean_absolute_difference_as_percent_of_the_mean_size": 27.3}}}, {"quantity": "the barrier to uniform reversal by the tetragonal structure, in meV per formula unit"}, {"quantity": "the barrier to uniform reversal across the cation planes, in meV per formula unit"}, {"quantity": "the barrier on the lowest free path found, in meV per formula unit"}, {"quantity": "the polarisation that reverses by the tetragonal structure, in μC/cm²", "methods_and_checks": ["DFT, from structures that the learned potential PET-MAD proposed. Each semilocal functional has its own relaxations, and any other method is a single point on those of r²SCAN+rVV10. A film is a bulk cell, strained from its own composition's stress-free polar phase. The nearest checks against measurements follow, for r²SCAN+rVV10. The polarisation by the tetragonal route, against spontaneous ones inferred from Y-doped HfO2 films: 12% off on 3 values (mark 20%). This met our marks. That polarisation, against √3 times the remanent one of (111) HfO2 films with Ce, Y or Zr: 2.1 times as large on 5 values (mark 20%); the changes are 46% off; 2 of 2 go the right way. This missed our marks. A remanent value counts only the part of a film that is polar and switches."], "agreement": {"margin": 0.3, "all methods": {"on_each_pair's_order": {"agree": 1, "disagree": 0}}, "r²SCAN against r²SCAN+rVV10": {"on_each_pair's_order": {"agree": 1, "disagree": 0}, "mean_difference": -1.75, "mean_absolute_difference_as_percent_of_the_mean_size": 3.2}, "PBEsol against r²SCAN+rVV10": {"on_each_pair's_order": {"agree": 1, "disagree": 0}, "mean_difference": 0.5, "mean_absolute_difference_as_percent_of_the_mean_size": 0.9}, "LDA against r²SCAN+rVV10": {"on_each_pair's_order": {"agree": 1, "disagree": 0}, "mean_difference": 2.35, "mean_absolute_difference_as_percent_of_the_mean_size": 4.3}}}, {"quantity": "the polarisation that reverses across the cation planes, in μC/cm²", "methods_and_checks": ["DFT, from structures that the learned potential PET-MAD proposed. Each semilocal functional has its own relaxations, and any other method is a single point on those of r²SCAN+rVV10. A film is a bulk cell, strained from its own composition's stress-free polar phase. The nearest checks against measurements follow, for r²SCAN+rVV10. The polarisation by the tetragonal route, against spontaneous ones inferred from Y-doped HfO2 films: 12% off on 3 values (mark 20%). This met our marks. That polarisation, against √3 times the remanent one of (111) HfO2 films with Ce, Y or Zr: 2.1 times as large on 5 values (mark 20%); the changes are 46% off; 2 of 2 go the right way. This missed our marks. A remanent value counts only the part of a film that is polar and switches."], "agreement": {"margin": 0.3, "all methods": {"on_each_pair's_order": {"agree": 1, "disagree": 0, "too_close_to_tell": 2}}, "r²SCAN against r²SCAN+rVV10": {"on_each_pair's_order": {"agree": 3, "disagree": 0}, "mean_difference": 1.23, "mean_absolute_difference_as_percent_of_the_mean_size": 1.9}, "PBEsol against r²SCAN+rVV10": {"on_each_pair's_order": {"agree": 3, "disagree": 0}, "mean_difference": 0.0667, "mean_absolute_difference_as_percent_of_the_mean_size": 0.3}, "LDA against r²SCAN+rVV10": {"on_each_pair's_order": {"agree": 1, "disagree": 0, "too_close_to_tell": 2}, "mean_difference": 0.267, "mean_absolute_difference_as_percent_of_the_mean_size": 0.8}}}]}